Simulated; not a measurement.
{"series": "β-hydride elimination, as the top layers change (reaction: CH(CH₃)₂* → H* + C₃H₆(g); crystal: Si; face: (001)-2×1; cover of the other sites: H; site: the two atoms of one dimer; other atom's group: H)", "what_changes": "the top layers", "about": "These values are gathered from the members' own records, and the series may have further members that aren't given here. A pair of members is compared in the methods that have both. The methods disagree on it if two put it in opposite orders, each by more than any stated margin, and it's otherwise too close to tell if one is within that margin. Signs are counted likewise. A percentage is null where the mean size is within the margin. Agreement between methods doesn't show that they're right.", "quantities": [{"quantity": "the reaction energy, in eV", "methods_and_checks": ["Plane-wave PAW DFT on slabs in VASP 6.6.1, with no zero-point terms. A learned potential proposed the structures, r²SCAN+rVV10 converged them, and any other method is a single point on those. Too few measurements were found to check this sort of step. Against 2 barriers to ethylene's leaving from ethyl groups on Si(001), with and without Ge, with zero-point terms added and the lowest of our mechanisms for each, r²SCAN+rVV10 was off by 0.06 eV on average (3% of their mean size), and too high in 1. On the same structures the error was 0.17 eV (9%) in HSE06-D3(BJ), 0.16 eV (8%) in rev-vdW-DF2, 0.59 eV (31%) in RPBE. Both references rest on desorption peaks with an assumed prefactor, and are uncertain by about 15%. These checks, and any counts of repeated searches, are from calculations in our DFT code, another code. On our DFT code's structures for 81 cases, VASP's barriers and energies differed from that code's by a mean 0.016 eV in r²SCAN+rVV10 (1.4% of their mean size), by 0.009 eV or less in HSE06-D3(BJ) and RPBE (under 1%), and by 0.031 eV in rev-vdW-DF2 (3%). In the 38 quickest of 64 cases that were repeated whole, r²SCAN+rVV10's values differed by a median 0.013 eV (1%). But three of those searches ended with another path or site, and had values up to fourfold, or 1.5 eV, apart. RPBE has no dispersion term, so can put a state that dispersion binds, as it does a large adsorbed molecule, far too high. The methods' agreement is therefore also counted without it."], "members": [{"member": "the crystal's own, at the two atoms of one dimer (Si–CH(CH₃)₂ and Si–H)", "note": "Its own record lists a doubt.", "r²SCAN+rVV10": 1.53, "HSE06-D3(BJ)": 1.64, "rev-vdW-DF2": 1.45, "RPBE": 0.73}, {"member": "with its top layer of Ge, at the two atoms of one dimer (Ge–CH(CH₃)₂ and Ge–H)", "r²SCAN+rVV10": 1.44, "HSE06-D3(BJ)": 1.54, "rev-vdW-DF2": 1.32, "RPBE": 0.63}], "agreement": {"margin": 0.03, "all methods but RPBE": {"on_each_member's_sign": {"agree": 2, "disagree": 0}, "on_each_pair's_order": {"agree": 1, "disagree": 0}}, "all methods": {"on_each_member's_sign": {"agree": 2, "disagree": 0}, "on_each_pair's_order": {"agree": 1, "disagree": 0}}, "HSE06-D3(BJ) against r²SCAN+rVV10": {"on_each_member's_sign": {"agree": 2, "disagree": 0}, "on_each_pair's_order": {"agree": 1, "disagree": 0}, "mean_difference": 0.105, "mean_absolute_difference_as_percent_of_the_mean_size": 7.1, "mean_absolute_difference_in_changes_between_members_as_percent_of_their_mean_size": 11.1}, "rev-vdW-DF2 against r²SCAN+rVV10": {"on_each_member's_sign": {"agree": 2, "disagree": 0}, "on_each_pair's_order": {"agree": 1, "disagree": 0}, "mean_difference": -0.1, "mean_absolute_difference_as_percent_of_the_mean_size": 6.7, "mean_absolute_difference_in_changes_between_members_as_percent_of_their_mean_size": 44.4}, "RPBE against r²SCAN+rVV10": {"on_each_member's_sign": {"agree": 2, "disagree": 0}, "on_each_pair's_order": {"agree": 1, "disagree": 0}, "mean_difference": -0.805, "mean_absolute_difference_as_percent_of_the_mean_size": 54.2, "mean_absolute_difference_in_changes_between_members_as_percent_of_their_mean_size": 11.1}}}]}